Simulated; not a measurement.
{"formula": "Ta5Sb4", "space_group": "I4/m", "property": "electron–phonon coupling and superconductivity", "method": {"name": "Harmonic phonons and their coupling to the electrons by linear response in PBEsol, with spin–orbit coupling, and then the isotropic Eliashberg equations, with an assumed μ* of 0.13, the conventional value (arXiv:cond-mat/9604124), which we take at the phonons' root mean square energy", "program": "dft", "known_error": "In our tests on 11 heavy superconductors it gave 0.4 to 3.4 times the measured transition temperatures, and typically 0.8 times."}, "notes": ["The mesh of phonons stands for a supercell 18 Å wide. The electrons' smearing of 0.4 eV, with which the phonons were calculated, can hide a weak charge-density wave. For the sums over the Fermi surface, the phonons and their coupling were interpolated onto a much denser mesh.", "A transition temperature of zero means that none was found down to 0.1 K.", "It's in PBEsol since we don't run r²SCAN's linear response with spin–orbit coupling."], "caution": "Some of these results are doubtful; see the notes after them.", "structure": {"cell": {"a": 10.303, "c": 3.574}, "sites": [["Ta", "2a", 0, 0, 0], ["Ta", "8h", 0.3127, 0.373, 0], ["Sb", "8h", 0.0534, 0.294, 0]], "relaxed_in": "r²SCAN", "starting_structure": "a measured one from the Crystallography Open Database"}, "values": {"electron_phonon_coupling_lambda": 0.28, "lambda_by_the_element_that_moves": {"Ta": 0.16, "Sb": 0.11}, "three_lowest_branches_share_of_lambda_percent": 21, "most_strongly_coupled_share_of_the_zone_that_gives_half_of_lambda_percent": 40, "superconducting_temperature_K": 0.0, "superconducting_temperature_at_other_mu_star_K": {"0.10": 0, "0.16": 0}, "superconducting_temperature_anisotropic_K": 0.0, "sommerfeld_coefficient_with_phonon_enhancement_mJ_per_K2_per_mol_of_formula_units": 11, "states_of_both_spins_at_fermi_level_per_eV_per_atom": 0.41, "plasma_energy_eV": 2.5, "root_mean_square_fermi_speed_1e6_m_per_s": 0.34, "coupling_weighted_logarithmic_mean_phonon_energy_meV": 13, "coupling_weighted_root_mean_square_phonon_energy_meV": 16, "lambda_times_mean_square_phonon_energy_meV2": 67, "phonon_energy_below_which_half_of_lambda_lies_meV": 13, "highest_phonon_energy_meV": 28}, "ground_state": {"method": "r²SCAN", "program": "dft", "energy_above_hull_meV_per_atom": 0, "magnetic_order": "none"}, "notes_on_the_results": {"notes": ["The values aren't for the structure given, but for the one to which it relaxes again in PBEsol without spin–orbit coupling, where its volume is 2.9% smaller.", "With an eighth of the points on the mesh for the Fermi surface, λ comes out 1% lower. The full mesh's density of states is within 3% of the converged one. The phonons' own mesh wasn't refined.", "The remaining notes are on the crystal's structure and ground state.", "Learned potentials relaxed some other structures of this formula and put them higher, and DFT didn't calculate them, so one may still be lower."]}, "run_times": {"this_property": ["PBEsol single point, 2 runs (9 atoms): 2 s (81 k-points) and 18 s (648 k-points) on 4 vCPUs.", "PBEsol relaxation (9 atoms, 192 k-points, 6 steps): 14 s on 4 vCPUs (Intel Xeon 6975P-C).", "PBEsol+SOC DFPT electron–phonon coupling with its ground state, Boltzmann resistivity and Eliashberg equations (9 atoms, 192 k-points, 24-point q-mesh, 3,000-point fine k- and q-mesh): 58 min on 60 vCPUs (Intel Xeon).", "Together these used 58 vCPU-hours."]}}